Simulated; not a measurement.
{"formula": "Sc2InAl", "space_group": "I4/mmm", "property": "orbital make-up of the electronic states", "method": {"name": "r²SCAN, with Löwdin's projections of the states", "program": "our DFT code", "known_error": "In our tests on 61 crystals, our DFT code and VASP agreed within 0.05 eV on a centre and 1 point on a share nine times in ten, but another choice of orbitals often changes a share by 10 to 60% of itself, and typically moves a centre by 0.1 eV, or by 0.3 for an early metal's d and 0.7 for a metal's p."}, "notes": ["Our DFT code projects the states on free atoms' orbitals, made orthogonal by Löwdin's method, and our own script averages over energy, so counts and shares are approximate.", "A shell's centre is the mean energy of the middle 80% of its filled states, over all its element's atoms, and its marks are the means around their 10% and 90% points. Its count includes its share of the bonds, so a formally empty shell has one too.", "Energies are from the Fermi level, and states are counted down to −17 eV. A shell may have gaps between its marks, so its centre is a mean and needn't be a level. Weight in a distant band can pull a mark far out, and the centre too.", "Densities of states are of both spins, and are converged to about 5%, except beside narrow peaks and in dips. Those at the Fermi level are averaged over about 0.1 eV, so beside a steep edge they take in its tail.", "The rest of the states lies in shells that aren't named, such as most elements' outer s, or in no orbital, as between the atoms. Most metals' empty p shells aren't projected on, so their neighbours' counts and shares take in part of that weight.", "The d shell of Sc is wide enough to take in part of the neighbours' states, so its weight in the filled states and at the Fermi level can be too high.", "These states are calculated without spin–orbit coupling, which would split In 5p.", "The remaining notes are on the crystal's structure and ground state.", "r²SCAN can give a metal moments that are too large, or that the real one lacks, and can choose the wrong order."], "caution": "The crystal's structure or ground state is in some doubt; see the notes after the results.", "values": {"filled_shells": {"Sc 3d": {"electrons_per_atom": 1.9, "centre_eV": -1.52, "lower_mark_eV": -4.5, "upper_mark_eV": -0.3}, "In 5s": {"electrons_per_atom": 1.1, "centre_eV": -6.11, "lower_mark_eV": -8.0, "upper_mark_eV": -3.0}, "In 5p": {"electrons_per_atom": 2.5, "centre_eV": -2.59, "lower_mark_eV": -5.8, "upper_mark_eV": -0.8}, "Al 3p": {"electrons_per_atom": 2.4, "centre_eV": -2.49, "lower_mark_eV": -6.3, "upper_mark_eV": -0.8}}, "states_at_the_fermi_level_per_eV_per_atom": 0.53, "mean_states_per_eV_per_atom_in_ranges_from_the_fermi_level": {"−1.5 to 0 eV": 0.63, "−0.3 to 0 eV": 0.48, "0 to 0.3 eV": 0.56, "0 to 1.5 eV": 0.73}, "shares_at_the_fermi_level_percent": {"Sc 3d": 74, "In 5p": 9, "Al 3p": 9, "the rest": 8}, "states_at_the_fermi_level_per_eV_per_atom_of_its_element": {"Sc 3d": 0.78, "In 5s": 0.007, "In 5p": 0.2, "Al 3p": 0.18}}, "structure": {"cell": {"a": 4.406, "c": 8.566}, "sites": [["Sc", "4d", 0, 0.5, 0.25], ["In", "2a", 0, 0, 0], ["Al", "2b", 0, 0, 0.5]], "relaxed_in": "r²SCAN", "starting_structure": "a calculated one from the Alexandria database"}, "ground_state": {"method": "r²SCAN", "program": "our DFT code", "energy_above_hull_meV_per_atom": 17, "magnetic_order": "antiferromagnetic"}, "notes_on_the_results": {"notes": ["Within 1.5 eV of the Fermi level the density of states, per eV and atom and averaged over about 0.1 eV, is highest (0.98) at +0.80 eV. Within 1.5 eV of the Fermi level it is lowest (0.45) at −0.20 eV.", "The remaining notes are on the crystal's structure and ground state.", "Another structure of this formula, one from Alexandria in space group P4/mmm, lies 8 meV per atom below the crystal."]}, "run_times": {"this_property": ["Our DFT code, r²SCAN single point with density of states (8 atoms, 256 k-points, 1,800-point k-mesh for the density of states, spin-polarised): 20 s on 16 vCPUs (Intel Xeon)."]}}